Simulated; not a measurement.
{"formula": "MgSb2F8", "space_group": "C2/m", "property": "band gap under pressure", "method": {"name": "r²SCAN+rVV10, from cells of slightly less and more volume with the shape and atoms relaxed, at 0 K", "program": "dft", "known_error": "In our tests of r²SCAN on nine mostly stiff crystals without moments, the gap's dE/d ln V was on average 1.0 eV from the measured one and its dE/dP 7 meV per GPa, though a soft crystal's error per GPa can be many times that."}, "notes": ["Its molecules, chains or layers are only weakly bound to one another, so the modulus, and any slope per GPa, is rough.", "The slopes leave out spin–orbit coupling, which can change them.", "The remaining notes are on the crystal's structure and ground state.", "The gap of a halide in r²SCAN+rVV10 is typically 25 to 35% too narrow, by our tests."], "caution": "Some of these results are doubtful; see the notes after them.", "structure": {"cell": {"a": 9.532, "b": 7.482, "c": 4.726, "beta": 108.58}, "sites": [["Mg", "2a", 0, 0, 0], ["Sb", "4i", 0.3019, 0, 0.5841], ["F", "4i", 0.1209, 0, 0.7491], ["F", "4i", 0.3842, 0, 0.2379], ["F", "8j", 0.1495, 0.1682, 0.2886]], "relaxed_in": "r²SCAN+rVV10", "starting_structure": "a calculated one from the Alexandria database"}, "values": {"gap_slope_with_pressure_meV_per_GPa": null, "gap_slope_with_log_volume_eV": null, "least_direct_gap_slope_with_log_volume_eV": null, "hydrostatic_bulk_modulus_GPa": 30.7}, "ground_state": {"method": "r²SCAN+rVV10", "program": "dft", "energy_above_hull_meV_per_atom": 90, "band_gap_eV": 4.46, "band_gap_with_spin_orbit_eV": 4.4, "magnetic_order": "none"}, "notes_on_the_results": {"notes": ["With 2% less and more volume (steps of 0.02 in ln V), and the shape and atoms relaxed, the pressure changes by +0.67 and −0.56 GPa, which is a bulk modulus of 30.7 GPa. Each 1% of volume changes a by 0.22%, b by 0.50% and c by 0.27%, and the angles too.", "The r²SCAN+rVV10 gap changes by −31 meV when squeezed and by +22 meV when stretched. Those make no single slope. The squeezed side alone gives a dE/d ln V of 1.55 eV and the stretched side 1.12, and neither counts as a result.", "The least direct gap changes by −30 meV when squeezed and by +22 meV when stretched. Those make no single slope. The squeezed side alone gives a dE/d ln V of 1.52 eV and the stretched side 1.08, and neither counts as a result.", "Its elastic constants didn't settle whether the structure is mechanically stable, and these results are for it with its symmetry kept."]}, "run_times": {"this_property": ["r²SCAN+rVV10 relaxation in a fixed cell, 9 runs (11 atoms, 252 k-points): from 8 s (1 step) to 20 s (5 steps) on 16 vCPUs (AMD EPYC), summing to 1.9 min.", "r²SCAN+rVV10 single point with band energies, 3 runs (11 atoms, 60 k-points): from 5 s (bands at 74 k-points) to 6 s (bands at 71 k-points) on 16 vCPUs (AMD EPYC), summing to 17 s.", "Together these used 35 vCPU-minutes."]}}